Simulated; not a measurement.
{"material": "bilayer Pd₂SbTe₂", "family": "van der Waals bilayers", "design": {"layer": "Pd2SbTe2"}, "joint": "bilayer Pd₂SbTe₂", "method": "Two layers in vacuum, at 0 K, with their atoms and lattice relaxed in r²SCAN+rVV10 (PAW, 500 eV, and 700 eV for the lattice). They are also pressed up to 1.2 Å closer and relaxed again, and the lower minimum is kept. Stiffnesses are those between the layers' centres of mass, with each plane of atoms free to move as a whole, and that for shear is the mean of two directions. The parted layers keep the joint's lattice. Where a crystal has two unlike gaps that alternate, only one is calculated. Band gaps are found on a k-mesh, where any spin–orbit shift is r²SCAN's, and any shift to HSE06 is interpolated from a mesh that may be coarser. Energies and forces have no spin–orbit coupling or dipole correction. No other stacking, magnetic order or charge-density wave is sought.", "check_against_measurements": {"summary": "Against the shear modes of few-layer graphene, hBN and 18 stacks of chalcogenides, measured by Raman scattering or pump and probe, the mean shear stiffness was 38% off in a change between two of them, and it met the check's bar only without Bi₂Te₃ (Zhao et al., 2014), which had been set aside beforehand. It was too low in every case, and by 26 to 62% in the tellurides, among them MnBi₂Te₄ (Bartram et al., 2022), the only magnet or ternary, and one crystal's softer direction was threefold off (Froehlicher et al., 2017). Against breathing modes the normal stiffness was too low in 17 of 20 crystals, and most of its error is from Bi₂Te₃ and MnBi₂Te₄, whose measurements others contradict. The gap was 0.15 Å wider on average than 26 bulk crystals' (Crystallography Open Database), or 0.08 Å without the four whose outermost atoms are pnictogens. The work of separation missed its bar, and at 0.19 J/m² off in a change did no better than predicting none.", "properties": {"shear stiffness": {"bar": "met", "least_change_taken_as_resolved": "40%"}, "normal stiffness": {"bar": "missed, with an error in a change of 76% on all 20 crystals, against a bar of 28%, and 104% for predicting no change", "least_change_taken_as_resolved": "80%"}, "gap between the layers": {"bar": "missed, with an error in a change of 0.33 Å, against a bar of 0.15, and 0.64 for predicting no change", "least_change_taken_as_resolved": "0.35 Å"}}, "failed": {"work of separation": "an error in a change of 0.19 J/m², against a bar of 0.10 and 0.19 for predicting no change"}}, "start": "The layers began as they lie in a library's structure of the crystal, which a learned potential had relaxed. The library doesn't list that structure as measured. Their gap began at 2.56 Å. Once relaxed, they were pressed 1.0 Å closer and relaxed again, which led to the same energy, within 0.002 J/m².", "spins": "The calculation has no spin polarisation.", "k_mesh": [15, 15], "values": {"normal_stiffness_GPa_per_nm": 116.3, "breathing_mode_per_cm": 30.9, "breathing_mode_share_of_rigid_motion": 0.99, "shear_stiffness_GPa_per_nm": 52.8, "shear_modes_per_cm": [20.5, 20.5], "gap_between_outermost_nuclei_angstrom": 2.467, "nearest_atoms": "Te–Te", "nearest_distance_angstrom": 3.41, "work_of_separation_J_per_m2": 0.594, "rigid_pull_angstrom_and_J_per_m2": [[-0.357, 0.1363], [-0.177, 0.0259], [0.003, 0.0], [0.183, 0.0166], [0.363, 0.0515], [0.543, 0.0925], [0.723, 0.1343], [0.903, 0.1763], [1.083, 0.218]], "one_layer_as_it_lies_in_the_joint": {"method": "r²SCAN+rVV10 without spin–orbit coupling", "band_gap_eV": 0}, "bilayer": {"method": "r²SCAN+rVV10 without spin–orbit coupling", "band_gap_eV": 0}}, "structure_before_relaxing": {"lattice_angstrom": [[4.1448, 0.0, 0.0], [-2.0724, 3.5895, 0.0], [0.0, 0.0, 29.16]], "symbols": ["Pd", "Sb", "Pd", "Te", "Te", "Pd", "Te", "Sb", "Pd", "Te"], "positions_angstrom": [[0.0, 0.0, 9.153], [0.0, 2.393, 10.578], [0.0, 0.0, 12.002], [2.072, 1.196, 7.853], [2.072, 1.196, 13.302], [0.0, 0.0, 17.158], [0.0, 2.393, 15.858], [2.072, 1.196, 18.582], [0.0, 0.0, 20.007], [0.0, 2.393, 21.307]], "layer": [0, 0, 0, 0, 0, 1, 1, 1, 1, 1]}, "structure": {"lattice_angstrom": [[4.0809, 0.0, 0.0], [-2.0404, 3.5341, 0.0], [0.0, 0.0, 29.16]], "symbols": ["Pd", "Sb", "Pd", "Te", "Te", "Pd", "Te", "Sb", "Pd", "Te"], "positions_angstrom": [[0.0, 0.0, 9.228], [0.0, 2.356, 10.599], [0.0, 0.0, 12.033], [2.04, 1.178, 7.932], [2.04, 1.178, 13.345], [0.0, 0.0, 17.124], [0.0, 2.356, 15.812], [2.04, 1.178, 18.558], [0.0, 0.0, 19.929], [0.0, 2.356, 21.225]], "layer": [0, 0, 0, 0, 0, 1, 1, 1, 1, 1]}, "run_times": ["r²SCAN+rVV10 relaxation of the lattice in the DFT code, 2 runs (10 atoms): 60 to 157 s each on 16 vCPUs (AMD EPYC, Intel Xeon).", "r²SCAN+rVV10 relaxation (10 atoms): 10 s on 16 vCPUs (Intel Xeon).", "r²SCAN+rVV10 relaxation, 2 runs (5 atoms): 64 to 65 s each on 4 vCPUs (AMD EPYC).", "r²SCAN+rVV10 single points, 6 runs (10 atoms): 113 to 583 s each on 16 vCPUs (AMD EPYC, Intel Xeon).", "r²SCAN+rVV10 band edges, 2 runs (5 to 10 atoms): 11 to 16 s each on 16 vCPUs (AMD EPYC)."]}